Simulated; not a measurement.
{"series": "Dopants on 1.23% of the O sites of cubic SrTiO₃ (6.2×10²⁰ cm⁻³)", "what_changes": "the dopant", "about": "These values are gathered from the members' own records, and the series may have further members that aren't given here. A pair of members is compared in the methods that have both. The methods disagree on it if two put it in opposite orders, each by more than any stated margin, and it's otherwise too close to tell if one is within that margin. Signs are counted likewise. A percentage is null where the mean size is within the margin. Agreement between methods doesn't show that they're right.", "quantities": [{"quantity": "free electrons for each dopant, with holes negative", "methods_and_checks": ["Plane-wave PAW calculations in VASP 6.6.1 (our patched build) of ordered supercells with the undoped lattice, on r²SCAN's structures (with rVV10 in a layered host), with no spin–orbit coupling. Our own script unfolds their bands onto the host's."], "members": [{"member": "H", "r²SCAN": 1.0, "TASK": 1.0, "LAK": 1.0}, {"member": "F", "note": "Some starts went lower by distorting the host throughout the cell, and those forms weren't taken.", "r²SCAN": 1.0, "TASK": 1.0, "LAK": 1.0}, {"member": "Cl", "note": "Some starts went lower by distorting the host throughout the cell, and those forms weren't taken.", "r²SCAN": 1.0, "TASK": 1.0, "LAK": 1.0}], "agreement": {"margin": 0.15, "all methods": {"on_each_member's_sign": {"agree": 3, "disagree": 0}, "on_each_pair's_order": {"agree": 0, "disagree": 0, "too_close_to_tell": 3}}, "TASK against r²SCAN": {"on_each_member's_sign": {"agree": 3, "disagree": 0}, "on_each_pair's_order": {"agree": 0, "disagree": 0, "too_close_to_tell": 3}, "mean_difference": 0.0, "mean_absolute_difference_as_percent_of_the_mean_size": 0.0, "mean_absolute_difference_in_changes_between_members_as_percent_of_their_mean_size": null}, "LAK against r²SCAN": {"on_each_member's_sign": {"agree": 3, "disagree": 0}, "on_each_pair's_order": {"agree": 0, "disagree": 0, "too_close_to_tell": 3}, "mean_difference": 0.0, "mean_absolute_difference_as_percent_of_the_mean_size": 0.0, "mean_absolute_difference_in_changes_between_members_as_percent_of_their_mean_size": null}}}, {"quantity": "the change in the gap between the host's band edges, at the undoped lattice, in eV", "methods_and_checks": ["Plane-wave PAW calculations in VASP 6.6.1 (our patched build) of ordered supercells with the undoped lattice, on r²SCAN's structures (with rVV10 in a layered host), with no spin–orbit coupling. Our own script unfolds their bands onto the host's. None of these functionals has the carriers' dynamical screening, which narrows a real doped crystal's gap, and only the hybrid has part of their exchange. The gap's narrowing by carriers missed our check: for Si in β-Ga₂O₃ and Zn in GaAs, HSE06 gave only about 12% of that inferred from measurements, and the meta-GGAs about 5%. For 11 isovalent dopants in tetrahedral hosts and In₂O₃, HSE06's change of gap, with the lattice free, always had the measured sign, and a median error of 0.02 eV, or 18% (15 to 34% in the meta-GGAs). It missed our check on the differences between one host's dopants. The array's shape matters. For 147 dopants in two shapes of cell, scaled to one concentration, r²SCAN's change of gap differed by a median of 0.012 eV (28% of it), and for one in ten by over 0.04 eV, or more than its own size. The edges are the host's own, at R and at Γ, and each is the mean of any states that the dopant splits, at one k-point of the cell. Its own states, a split-off one or another valley may lie further into the gap."], "members": [{"member": "H", "r²SCAN": 0.094, "TASK": 0.101, "LAK": 0.093}, {"member": "F", "note": "Some starts went lower by distorting the host throughout the cell, and those forms weren't taken.", "r²SCAN": 0.079, "TASK": 0.087, "LAK": 0.079}, {"member": "Cl", "note": "Some starts went lower by distorting the host throughout the cell, and those forms weren't taken.", "r²SCAN": 0.062, "TASK": 0.067, "LAK": 0.064}], "agreement": {"margin": 0.01, "all methods": {"on_each_member's_sign": {"agree": 3, "disagree": 0}, "on_each_pair's_order": {"agree": 3, "disagree": 0}}, "TASK against r²SCAN": {"on_each_member's_sign": {"agree": 3, "disagree": 0}, "on_each_pair's_order": {"agree": 3, "disagree": 0}, "mean_difference": 0.00667, "mean_absolute_difference_as_percent_of_the_mean_size": 8.5, "mean_absolute_difference_in_changes_between_members_as_percent_of_their_mean_size": 9.4}, "LAK against r²SCAN": {"on_each_member's_sign": {"agree": 3, "disagree": 0}, "on_each_pair's_order": {"agree": 3, "disagree": 0}, "mean_difference": 0.000333, "mean_absolute_difference_as_percent_of_the_mean_size": 1.3, "mean_absolute_difference_in_changes_between_members_as_percent_of_their_mean_size": 9.4}}}, {"quantity": "the change in the gap once the lattice is free, in eV", "methods_and_checks": ["Plane-wave PAW calculations in VASP 6.6.1 (our patched build) of ordered supercells with the undoped lattice, on r²SCAN's structures (with rVV10 in a layered host), with no spin–orbit coupling. Our own script unfolds their bands onto the host's. None of these functionals has the carriers' dynamical screening, which narrows a real doped crystal's gap, and only the hybrid has part of their exchange. The gap's narrowing by carriers missed our check: for Si in β-Ga₂O₃ and Zn in GaAs, HSE06 gave only about 12% of that inferred from measurements, and the meta-GGAs about 5%. For 11 isovalent dopants in tetrahedral hosts and In₂O₃, HSE06's change of gap, with the lattice free, always had the measured sign, and a median error of 0.02 eV, or 18% (15 to 34% in the meta-GGAs). It missed our check on the differences between one host's dopants. The array's shape matters. For 147 dopants in two shapes of cell, scaled to one concentration, r²SCAN's change of gap differed by a median of 0.012 eV (28% of it), and for one in ten by over 0.04 eV, or more than its own size. The edges are the host's own, at R and at Γ, and each is the mean of any states that the dopant splits, at one k-point of the cell. Its own states, a split-off one or another valley may lie further into the gap. To that is added the undoped host's change of gap, in r²SCAN, under the strain that would free the doped cell."], "members": [{"member": "H", "r²SCAN": 0.094, "TASK": 0.1, "LAK": 0.093}, {"member": "F", "note": "Some starts went lower by distorting the host throughout the cell, and those forms weren't taken.", "r²SCAN": 0.076, "TASK": 0.084, "LAK": 0.075}, {"member": "Cl", "note": "Some starts went lower by distorting the host throughout the cell, and those forms weren't taken.", "r²SCAN": 0.04, "TASK": 0.044, "LAK": 0.042}], "agreement": {"margin": 0.01, "all methods": {"on_each_member's_sign": {"agree": 3, "disagree": 0}, "on_each_pair's_order": {"agree": 3, "disagree": 0}}, "TASK against r²SCAN": {"on_each_member's_sign": {"agree": 3, "disagree": 0}, "on_each_pair's_order": {"agree": 3, "disagree": 0}, "mean_difference": 0.006, "mean_absolute_difference_as_percent_of_the_mean_size": 8.6, "mean_absolute_difference_in_changes_between_members_as_percent_of_their_mean_size": 7.4}, "LAK against r²SCAN": {"on_each_member's_sign": {"agree": 3, "disagree": 0}, "on_each_pair's_order": {"agree": 3, "disagree": 0}, "mean_difference": 0.0, "mean_absolute_difference_as_percent_of_the_mean_size": 1.9, "mean_absolute_difference_in_changes_between_members_as_percent_of_their_mean_size": 5.6}}}, {"quantity": "the Fermi level's depth into the conduction band, in eV", "methods_and_checks": ["Plane-wave PAW calculations in VASP 6.6.1 (our patched build) of ordered supercells with the undoped lattice, on r²SCAN's structures (with rVV10 in a layered host), with no spin–orbit coupling. Our own script unfolds their bands onto the host's. The rise of the absorption edge, or of the Fermi level over the valence edge, missed our check: for 10 donors in oxides and GaN, HSE06's was always above the measured one, by a median of 0.24 eV, or 82%, and the meta-GGAs' by 0.23 to 0.29 eV. It had the right order in 39 of the 41 pairs of one lab's samples that differ by over 0.05 eV. Between two shapes of cell, for 120 donors and acceptors in r²SCAN, the dopant's effect on the Fermi level differed by a median of 0.006 eV (2% of its depth), and for one in ten by over 0.04 eV (9%). Its effect on the mass differed by under 4% of the mass for nine in ten."], "members": [{"member": "H", "r²SCAN": 0.108, "TASK": 0.099, "LAK": 0.104}, {"member": "F", "note": "Some starts went lower by distorting the host throughout the cell, and those forms weren't taken.", "r²SCAN": 0.11, "TASK": 0.101, "LAK": 0.107}, {"member": "Cl", "note": "Some starts went lower by distorting the host throughout the cell, and those forms weren't taken.", "r²SCAN": 0.116, "TASK": 0.109, "LAK": 0.113}], "agreement": {"margin": 0.03, "all methods": {"on_each_member's_sign": {"agree": 3, "disagree": 0}, "on_each_pair's_order": {"agree": 0, "disagree": 0, "too_close_to_tell": 3}}, "TASK against r²SCAN": {"on_each_member's_sign": {"agree": 3, "disagree": 0}, "on_each_pair's_order": {"agree": 0, "disagree": 0, "too_close_to_tell": 3}, "mean_difference": -0.00833, "mean_absolute_difference_as_percent_of_the_mean_size": 7.5, "mean_absolute_difference_in_changes_between_members_as_percent_of_their_mean_size": null}, "LAK against r²SCAN": {"on_each_member's_sign": {"agree": 3, "disagree": 0}, "on_each_pair's_order": {"agree": 0, "disagree": 0, "too_close_to_tell": 3}, "mean_difference": -0.00333, "mean_absolute_difference_as_percent_of_the_mean_size": 3.0, "mean_absolute_difference_in_changes_between_members_as_percent_of_their_mean_size": null}}}, {"quantity": "the electrons' optical mass, in free electron masses", "methods_and_checks": ["Plane-wave PAW calculations in VASP 6.6.1 (our patched build) of ordered supercells with the undoped lattice, on r²SCAN's structures (with rVV10 in a layered host), with no spin–orbit coupling. Our own script unfolds their bands onto the host's. The masses missed our check against measured plasma energies: for 10 pairs of host and dopant, HSE06's median error was 32%, and the meta-GGAs' 19 to 34%. In HSE06, Mo in In₂O₃ got no mass, and counts as a miss. P in Ge was within 1%, Sn in In₂O₃ about 10% too light, C in GaAs 45% too heavy, and Nb in SrTiO₃ 65% too light. Two labs' masses for Al in ZnO themselves differ by a factor of 1.8. Between two shapes of cell, for 120 donors and acceptors in r²SCAN, the dopant's effect on the Fermi level differed by a median of 0.006 eV (2% of its depth), and for one in ten by over 0.04 eV (9%). Its effect on the mass differed by under 4% of the mass for nine in ten."], "members": [{"member": "H", "r²SCAN": 0.746, "TASK": 0.774, "LAK": 0.781}, {"member": "F", "note": "Some starts went lower by distorting the host throughout the cell, and those forms weren't taken.", "r²SCAN": 0.734, "TASK": 0.762, "LAK": 0.768}, {"member": "Cl", "note": "Some starts went lower by distorting the host throughout the cell, and those forms weren't taken.", "r²SCAN": 0.717, "TASK": 0.742, "LAK": 0.75}], "agreement": {"margin": 0.06, "all methods": {"on_each_member's_sign": {"agree": 3, "disagree": 0}, "on_each_pair's_order": {"agree": 0, "disagree": 0, "too_close_to_tell": 3}}, "TASK against r²SCAN": {"on_each_member's_sign": {"agree": 3, "disagree": 0}, "on_each_pair's_order": {"agree": 0, "disagree": 0, "too_close_to_tell": 3}, "mean_difference": 0.027, "mean_absolute_difference_as_percent_of_the_mean_size": 3.7, "mean_absolute_difference_in_changes_between_members_as_percent_of_their_mean_size": null}, "LAK against r²SCAN": {"on_each_member's_sign": {"agree": 3, "disagree": 0}, "on_each_pair's_order": {"agree": 0, "disagree": 0, "too_close_to_tell": 3}, "mean_difference": 0.034, "mean_absolute_difference_as_percent_of_the_mean_size": 4.6, "mean_absolute_difference_in_changes_between_members_as_percent_of_their_mean_size": null}}}, {"quantity": "the electrons' optical mass over that of the undoped host's rigid bands with as many, less one, in %", "methods_and_checks": ["Plane-wave PAW calculations in VASP 6.6.1 (our patched build) of ordered supercells with the undoped lattice, on r²SCAN's structures (with rVV10 in a layered host), with no spin–orbit coupling. Our own script unfolds their bands onto the host's. Between two shapes of cell, for 120 donors and acceptors in r²SCAN, the dopant's effect on the Fermi level differed by a median of 0.006 eV (2% of its depth), and for one in ten by over 0.04 eV (9%). Its effect on the mass differed by under 4% of the mass for nine in ten."], "members": [{"member": "H", "r²SCAN": 5.0, "TASK": 4.0, "LAK": 5.0}, {"member": "F", "note": "Some starts went lower by distorting the host throughout the cell, and those forms weren't taken.", "r²SCAN": 3.0, "TASK": 2.0, "LAK": 3.0}, {"member": "Cl", "note": "Some starts went lower by distorting the host throughout the cell, and those forms weren't taken.", "r²SCAN": 1.0, "TASK": 0.0, "LAK": 1.0}], "agreement": {"margin": 8.0, "all methods": {"on_each_member's_sign": {"agree": 0, "disagree": 0, "too_close_to_tell": 3}, "on_each_pair's_order": {"agree": 0, "disagree": 0, "too_close_to_tell": 3}}, "TASK against r²SCAN": {"on_each_member's_sign": {"agree": 0, "disagree": 0, "too_close_to_tell": 3}, "on_each_pair's_order": {"agree": 0, "disagree": 0, "too_close_to_tell": 3}, "mean_difference": -1.0, "mean_absolute_difference_as_percent_of_the_mean_size": null, "mean_absolute_difference_in_changes_between_members_as_percent_of_their_mean_size": null}, "LAK against r²SCAN": {"on_each_member's_sign": {"agree": 0, "disagree": 0, "too_close_to_tell": 3}, "on_each_pair's_order": {"agree": 0, "disagree": 0, "too_close_to_tell": 3}, "mean_difference": 0.0, "mean_absolute_difference_as_percent_of_the_mean_size": null, "mean_absolute_difference_in_changes_between_members_as_percent_of_their_mean_size": null}}}, {"quantity": "the lattice's mean linear strain over the dopants' density, in Å³", "methods_and_checks": ["r²SCAN in VASP 6.6.1 (our patched build): the stress of an ordered supercell, relaxed at the undoped lattice, over the host's stiffness. Against measured lattices, for 17 dopants in Si, Ge, diamond, GaAs, GaSb and two oxides, the median error in the strain over the dopants' density was 0.25 Å³, or 9%, with every sign right, which passed our check. In those oxides, Nb's in SrTiO₃ was 1% too large, and Sn's in In₂O₃ 37% too small. It has no layered host."], "members": [{"member": "H", "r²SCAN": 0.18}, {"member": "F", "note": "Some starts went lower by distorting the host throughout the cell, and those forms weren't taken.", "r²SCAN": 0.93}, {"member": "Cl", "note": "Some starts went lower by distorting the host throughout the cell, and those forms weren't taken.", "r²SCAN": 5.3}]}, {"quantity": "the scattering potential for electrons, in eV Å³", "methods_and_checks": ["Plane-wave PAW calculations in VASP 6.6.1 (our patched build) of ordered supercells with the undoped lattice, on r²SCAN's structures (with rVV10 in a layered host), with no spin–orbit coupling. Our own script unfolds their bands onto the host's. The array folds host states near the conduction edge onto each other, and the dopant's self-consistent potential mixes them. The scattering potential is the root-mean-square matrix element between those that first become nearly level, about 0.04 eV from the edge and 0.54 Å⁻¹ apart, times the cell's volume. Where a second band is nearly level at the same wavevector, the mean includes the element with it too, which may be zero by symmetry. In the Born approximation the rate of scattering between them goes as its square. It isn't a mobility, and says nothing of scattering between other states. It's left out where the dopant mixes them strongly with further levels. It hasn't been checked against measurements."], "members": [{"member": "H", "r²SCAN": 7.0, "TASK": 7.0, "LAK": 5.0}, {"member": "F", "note": "Some starts went lower by distorting the host throughout the cell, and those forms weren't taken.", "r²SCAN": 3.0, "TASK": 3.0, "LAK": 6.0}, {"member": "Cl", "note": "Some starts went lower by distorting the host throughout the cell, and those forms weren't taken.", "r²SCAN": 12.0, "TASK": 15.0, "LAK": 12.0}], "agreement": {"margin": 10.0, "all methods": {"on_each_member's_sign": {"agree": 1, "disagree": 0, "too_close_to_tell": 2}, "on_each_pair's_order": {"agree": 0, "disagree": 0, "too_close_to_tell": 3}}, "TASK against r²SCAN": {"on_each_member's_sign": {"agree": 1, "disagree": 0, "too_close_to_tell": 2}, "on_each_pair's_order": {"agree": 0, "disagree": 0, "too_close_to_tell": 3}, "mean_difference": 1.0, "mean_absolute_difference_as_percent_of_the_mean_size": null, "mean_absolute_difference_in_changes_between_members_as_percent_of_their_mean_size": null}, "LAK against r²SCAN": {"on_each_member's_sign": {"agree": 1, "disagree": 0, "too_close_to_tell": 2}, "on_each_pair's_order": {"agree": 0, "disagree": 0, "too_close_to_tell": 3}, "mean_difference": 0.333, "mean_absolute_difference_as_percent_of_the_mean_size": null, "mean_absolute_difference_in_changes_between_members_as_percent_of_their_mean_size": null}}}]}